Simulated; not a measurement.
{"formula": "Li2TaNbO6", "space_group": "R3", "property": "point defect", "of": {"defect": "Ta vacancy"}, "method": {"name": "HSE06 supercell at one k-point, with the atoms relaxed from where r²SCAN left them after a search in PBEsol, and corrected for its size, with r²SCAN's changes of energy in a larger supercell of 190 atoms", "program": "VASP 6.6.1, with our DFT code for the band gap and the permittivities, and pydefect 0.10.1 for the correction", "known_error": "This sort of defect wasn't checked systematically, but donors' levels deeper than 0.1 eV were 0.3 eV from measured ones on average, and anion vacancies' 0.5 eV; those tests had no larger supercell and no relaxation in the hybrid."}, "notes": ["Charges from +3 to −5 were calculated, in a supercell of 80 atoms whose images lie 10.3 Å apart. There, at one mean-value k-point, away from Γ, VASP relaxed 48 defect structures with PBEsol, and then, with r²SCAN, the best at each charge that the defect held. A relaxation stops, often at its first step in the second functional, once it is predicted to gain under 4 meV more in the first or 8 meV in the second, and that gain is counted. One that runs out of steps may have up to 50 meV left. The size correction (after Kumagai and Oba) uses a static permittivity of 29 to 41 by axis.", "Each charge's spin was chosen at a k-point that splits degenerate levels, and in PBEsol unless another came close there, so a higher one may be the true one. Only the nearest neighbours are listed, so longer bonds may be left out.", "The remaining notes are on the crystal's structure and ground state.", "In a wide-gap oxide of Ti, V, Nb, Ta, Mo or W, the gap in r²SCAN is typically 0 to 15% below the measured edge of absorption, by our tests."], "caution": "Some of these results are doubtful; see the notes after them.", "structure": {"cell": {"a": 5.136, "c": 13.84}, "sites": [["Li", "3a", 0, 0, 0], ["Li", "3a", 0, 0, 0.4965], ["Ta", "3a", 0, 0, 0.7152], ["Nb", "3a", 0, 0, 0.2159], ["O", "9b", 0.0456, 0.3437, 0.7814], ["O", "9b", 0.0466, 0.7029, 0.2817]], "relaxed_in": "r²SCAN", "starting_structure": "an ordered model of a disordered alloy, made by putting other elements into a structure from the Materials Project or the Crystallography Open Database and relaxing it with the learned potential PET-OMat"}, "values": {"host_band_gap_eV": 5.15, "stable_charges": null, "transition_levels": [{"charges": "+3/+2", "above_valence_band_eV": 0.63, "below_conduction_band_eV": 4.53}, {"charges": "+2/0", "above_valence_band_eV": null, "below_conduction_band_eV": null}, {"charges": "0/-5", "above_valence_band_eV": 2.42, "below_conduction_band_eV": 2.73}]}, "ground_state": {"method": "r²SCAN", "program": "our DFT code", "energy_above_hull_meV_per_atom": 2, "magnetic_order": "none"}, "notes_on_the_results": {"notes": ["VASP then relaxed the perfect cell and ten of the defect's structures in HSE06, on the same lattice. The perfect cell's atoms moved by up to 0.02 Å, which gained 0.12 eV, and the defect's structures were given the same moves beforehand. The valence-band top is the perfect cell's highest level, moved by r²SCAN's step from its k-point to the true top. The gap of 5.15 eV is HSE06's by our DFT code on r²SCAN's structure, plus the 0.05 eV by which relaxing widened it at the cell's k-point. These values leave out spin–orbit coupling, which narrows the ground state's gap by 0.07 eV.", "The study in r²SCAN has these doubts. The closed shell at a charge of +1 came out unstable beside a stable open one, from whose structure it wasn't started. So a lower form or spin of it may have been missed, and its energy and levels aren't settled. With the Fermi level at the valence-band top, Nb on Ta's site and a distant vacancy of Nb together may cost less, so there this vacancy may turn into such a pair. With the Fermi level at the conduction-band bottom, Li on Ta's site and a distant vacancy of Li together cost 1.6 eV less, so there this vacancy may turn into such a pair. The hybrid started only from its structures, so a level beside a charge of +1 isn't settled here either.", "A hybrid can put a charge's structures and spins in another order than r²SCAN does, and tends to favour bonds between anions. So any other one that r²SCAN had relaxed was to be repeated too, if by r²SCAN's differences of energy it would come within 0.5 eV of being stable in HSE06, or within 0.8 eV where it has more such bonds than r²SCAN's choice. That added one relaxation, at a charge of −1, but that changes none of the stable states. These states were compared only in the first supercell.", "With r²SCAN, VASP also relaxed the states that are stable or nearly so in a larger supercell, of 190 atoms whose images lie 13.7 Å apart, and corrected them likewise. That changed their energies by +0.21 eV at +3, +0.06 eV at +2, +0.08 eV at +1, +0.01 eV at 0, 0.00 eV at −1, +0.03 eV at −2, −0.07 eV at −3, 0.00 eV at −4 and +0.24 eV at −5. HSE06 wasn't run in that cell, and its energies at those charges are given the same changes. A still larger cell might move a level by up to as much again, either way.", "As the Fermi level rises through the gap, the defect's charge seems to go from +3 to +2, then 0, then −5. (+3/+2) lies 0.63 eV above the valence-band top and 4.53 eV below the conduction-band bottom. (+2/0) isn't settled, and came out 1.56 eV above the valence-band top and 3.59 eV below the conduction-band bottom. It takes more than one electron at once (negative U), and there the charge +1 lies 0.85 eV higher. (0/−5) lies 2.42 eV above the valence-band top and 2.73 eV below the conduction-band bottom. It takes more than one electron at once (negative U), and there the charge −1 lies 0.08 eV higher, −2 lies 0.35 eV higher, −3 lies 0.72 eV higher and −4 lies 0.40 eV higher.", "Counting from the valence-band top, the study from r²SCAN's energies, in HSE06's gap of 5.10 eV on r²SCAN's structure, has (+3/+2) at 0.55 eV; (+2/0) at 1.43 eV; (0/−5) at 2.36 eV. Not all of that study's levels are settled.", "At a charge of −5, its 6 nearest O (at first 1.89 to 2.09 Å away) move about 0.2 Å outwards. At a charge of 0, with one unpaired electron and 96% of the atoms' spin on three O, one O atom nearby moves 1.8 Å, into the empty site, and then has 2 O at 1.33 Å. At a charge of +2, with one unpaired electron and 96% of the atoms' spin on three O, one O atom nearby moves 1.8 Å, into the empty site, and then has 2 O at 1.33 to 1.35 Å, while one other O atom moves 1.1 Å away from the site, and 5 atoms have between them formed 3 O–O bonds of 1.33 to 1.47 Å. At a charge of +3, one O atom nearby moves 1.3 Å towards the site, and then has 2 O at 1.39 to 1.48 Å, while 2 other O atoms move 1.2 to 1.3 Å, and 6 atoms have between them formed 4 O–O bonds of 1.39 to 1.48 Å.", "At a charge of −3 it can rearrange, but the best such structure that was found misses being stable by 0.72 eV where it comes nearest: one O atom nearby moves 2.5 Å, into the empty site, and then has 1 O at 1.42 Å.", "The defect's own relaxation in HSE06 gained 0.08 eV at +3, 0.04 eV at +2, 0.09 eV at +1, 0.02 eV at 0, 0.11 eV at −1, 0.02 eV at −2, 0.02 eV at −3, 0.04 eV at −4 and 0.03 eV at −5.", "The following capture's numbers are only for information, and aren't settled, since one of its two states isn't counted as stable. At a charge of 0 the defect can capture an electron from the conduction-band bottom, which frees 2.65 eV. Its luminescence isn't settled, since with the atoms held the charge of −1 didn't stay on the defect, so these numbers are only for information. The atoms then move, and give 2.69 eV to phonons, which is more than that, so it gives off no light. Of that relaxation, 0.27 eV is the correction for the cell's size, mostly for the ions' polarisation beyond it. The motion and its forces are only those within the cell. By the forces that set off that motion, the phonons' mean energy is 16 meV, and so the Huang–Rhys factor is 164. The two states' parabolas cross 0.00 eV up, which is the classical barrier to capture without light. Any error in HSE06's gap passes into these energies. This capture is at the level (0/−1), 2.50 eV above the valence-band top and 2.65 eV below the conduction-band bottom. That isn't among the levels above, since the state at a charge of −1 misses being stable by 0.08 eV where it comes nearest. In that state, with two unpaired electrons and 94% of the atoms' spin on two O, one O atom nearby moves 1.6 Å, into the empty site, and then has 1 O at 1.21 Å.", "At a charge of +1 at least one starting structure didn't settle, or rearranged the whole cell, and is left out. At a charge of −3 or above, the vacancy's holes can bond the anions around it in many ways. So further starting structures brought those anions together, or moved one towards the empty site. The most promising new structures, if any, were also relaxed in r²SCAN, and count where it finds them clearly lower. A still lower one isn't ruled out. At a charge of −5 the correction for the cell's size is 2.0 eV. It takes the charge as a point, and hasn't been tested here at so high a charge, so what rests on that state is less sure than usual.", "In the study in r²SCAN, the last hole at a charge of +3 is bound hardly more deeply, if at all, than one that traps itself in the perfect crystal, which gains 0.75 eV with its self-interaction avoided. So it may belong or pass to the host, and that charge may not be stable. In such a compound of Nb and Ta, HSE06's gap may be too wide as well as too narrow, and the levels' depths err with it.", "Separate calculations, on this crystal or similar ones, suggest that, at a charge of −2, −3, −4 or −5, the vacancy may have a lower structure than this search found. So a level may be off by some tenths of an eV. The values and notes are for the structures that were found, which may persist behind a barrier that wasn't calculated."]}, "run_times": {"this_property": ["Our DFT code, r²SCAN single point (10 atoms, 98 k-points): 5 s on 4 vCPUs (AMD EPYC).", "Our DFT code, HSE06 single point with band energies (10 atoms, 4×4×4 k-mesh, bands at 6 k-points): 18 s on 16 vCPUs (AMD EPYC).", "Our DFT code, r²SCAN single point with band energies (10 atoms, 6×6×6 k-mesh, bands at 4 k-points): 12 s on 4 vCPUs (Intel Xeon Platinum 8488C).", "Our DFT code, r²SCAN DFPT Γ-point phonons, permittivity and Born charges with their ground state (10 atoms, 98 k-points, further k-points of its own for the field's response): 14 s on 16 vCPUs (AMD EPYC).", "pydefect, finite-size charge corrections, 85 runs: 1 to 5 s each on 4 vCPUs, summing to 3.2 min.", "Its runs, timed or not, include those on the perfect crystal, and the semilocal search for the defect's structures."]}}